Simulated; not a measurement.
{"material": "amorphous SiO₂/largely crystalline HfO₂ with an oxide layer of 75% Li and 25% Ga", "family": "dipole layers between amorphous silica and largely crystalline hafnia", "design": {"dopant": "Li", "codopant": "Ga", "share": 25}, "added_cations_1e14_per_cm2": {"Ga": 1.81, "Li": 5.44}, "method": "Learned potentials made this structure. NEP89 quenched the two films, and PET-MAD relaxed them, and then, with every mass set to 25 u, melted the middle of the stack at 5000 K, held it at 3200 K for 4.5 ps, cooled it to 1400 K in 9 ps and then to 100 K, and relaxed it. r²SCAN at 500 eV (PAW, Γ point, dipole correction) then relaxed it for up to 12 steps, towards 0.12 eV/Å. Atoms tagged 0 stayed where the potentials put them, and those tagged 2 moved as one body. The undoped stacks' and crystalline oxides' values were calculated beforehand in the DFT code, with the same PAW files. A threshold shift is the vacuum step of a blank, which is the same stack with a layer of HfO₂, less this stack's.", "check_against_measurements": "This method missed its check: for six elements, differences between mean shifts were 0.32 V off, where 0.25 was allowed and predicting no change gives 0.44. That supports a large change's direction, and not its size. The other quantities are unchecked. No measured shift was compared for Ga. No measured shift was compared for Li.", "limits": "There is no silicon channel, gate metal or fixed charge, and the layer was put at the interface by hand. The potentials have no explicit long-range electrostatics. PET-MAD's energies favour large dipoles more than r²SCAN's do, so it probably exaggerates differences between layers. The slab's free faces can set its gap. The melt's height is fixed by an assumed volume for each oxide, which the added thickness mostly repeats.", "note": "This is one small glass. Its step scatters from glass to glass by 0.6 to 1.2 V, depending on the layer, so only the mean of many is a prediction. A state's shares are as the DFT code divides it among the atoms, and another division would give other shares.", "zero_of_the_shifts": "The blank only adds HfO₂ to HfO₂, which should shift nothing, yet its vacuum step lies 0.26 ± 0.05 V from that of the stack with no layer, for an unknown cause. So the zero of these shifts is unsure by about that much, and those from the blank were mostly more negative than the measured ones.", "threshold_shift_of_all_cells_V": {"mean": -0.715, "standard_error": 0.075, "cells": 126, "mean_from_the_stack_with_no_layer": -0.449}, "r2SCAN": {"vacuum_step_hafnia_less_silica_eV": -0.587, "slab_gap_eV": 4.385, "highest_filled_state_shares": {"Si": 0.0, "O": 0.94, "Hf": 0.04, "Li": 0.01, "Ga": 0.01}, "lowest_empty_state_shares": {"Si": 0.01, "O": 0.41, "Hf": 0.57, "Li": 0.0, "Ga": 0.01}, "threshold_shift_V": -0.68, "largest_force_left_eV_per_angstrom": 0.109, "dopants": {"Ga": {"effective_coordination_number": 3.94, "oxygen_bond_angstrom": 1.858, "share_of_its_oxygens_on_Si": 0.29, "share_of_its_oxygens_on_Hf": 0.71}, "Li": {"effective_coordination_number": 2.89, "oxygen_bond_angstrom": 1.943, "share_of_its_oxygens_on_Si": 0.56, "share_of_its_oxygens_on_Hf": 0.67}}, "Si_O_Si_bridges": 42, "oxygens_on_one_Si": 12, "O_O_bonds": 0}, "structure_from_the_learned_potentials": {"cell_angstrom": [10.5, 10.5, 28.0], "elements": "Si O Si O O O O O O Si O O Si O O O Si O O O Si O O O Si O O O O O Si O Si Si Si Si Si Si O O O O O Si Si O O O Si O O Si O Si Si O O Si O Si O O O O Si O O O O O Si O O O O Hf O O O O Hf O O Hf O Hf Hf O O O O O Hf O Hf O Hf O Hf Hf Hf O Hf O Hf O Hf O Hf O O Hf O O Hf O Hf O O O O O O Hf Hf Hf Hf O O O O Hf O O O O O O O O O Hf O O Li O Li O Ga Li O Ga O Li Li Li O O", "tags": "11010110011110111000000011111010111100011100100100101001100110111001000112222112122212121111211211121212221122211211221112111221122222221111221211111111111111", "positions_angstrom": [[0.103, 5.96, 15.879], [7.928, 9.727, 12.977], [9.562, 9.841, 6.708], [10.395, 8.019, 12.016], [8.583, 8.67, 6.1], [0.319, 3.553, 12.482], [3.461, 1.722, 12.189], [3.155, 3.699, 8.264], [9.185, 4.072, 6.004], [3.747, 5.634, 11.655], [2.178, 0.114, 10.278], [0.846, 1.029, 12.279], [7.778, 7.343, 9.784], [2.905, 9.26, 7.996], [3.917, 8.777, 10.466], [5.257, 5.185, 12.004], [2.58, 9.148, 9.599], [1.441, 1.63, 7.699], [7.373, 2.01, 6.183], [2.531, 6.176, 7.714], [7.741, 3.559, 6.635], [5.068, 5.57, 7.993], [2.299, 7.861, 5.773], [6.284, 1.317, 8.455], [2.387, 0.585, 11.837], [1.259, 3.134, 10.053], [9.393, 7.264, 9.71], [4.166, 6.39, 15.934], [8.988, 1.984, 13.305], [8.574, 0.166, 7.725], [7.021, 8.487, 12.426], [7.752, 3.458, 8.29], [3.948, 8.577, 12.088], [7.168, 2.404, 9.409], [6.64, 4.686, 11.285], [7.601, 2.866, 13.588], [7.122, 0.737, 7.198], [2.515, 6.272, 6.096], [0.587, 4.054, 7.719], [2.884, 9.719, 12.711], [6.267, 3.387, 10.381], [3.568, 5.746, 10.056], [2.121, 0.061, 5.795], [1.067, 1.28, 6.13], [0.216, 7.26, 10.659], [4.037, 5.784, 5.619], [10.129, 0.573, 5.796], [1.423, 8.054, 9.881], [3.575, 5.255, 8.548], [0.416, 9.106, 7.22], [6.372, 1.862, 13.192], [7.108, 8.424, 6.799], [0.632, 5.668, 10.825], [5.492, 5.781, 6.433], [1.964, 9.177, 6.67], [7.164, 8.428, 10.813], [5.421, 8.794, 12.718], [1.657, 3.068, 8.436], [7.347, 8.009, 8.359], [1.211, 4.252, 11.332], [7.254, 5.865, 10.332], [6.373, 9.893, 6.64], [3.444, 7.059, 12.37], [2.651, 4.514, 12.051], [0.129, 2.152, 13.294], [0.985, 2.749, 5.421], [1.237, 5.369, 5.548], [8.271, 1.688, 10.31], [6.233, 7.219, 6.167], [6.572, 4.59, 6.107], [0.334, 4.105, 6.118], [7.71, 7.234, 13.135], [2.532, 9.263, 16.522], [2.27, 8.106, 20.758], [0.507, 3.173, 22.573], [4.019, 6.992, 21.045], [5.765, 5.586, 20.559], [7.561, 3.265, 15.143], [4.004, 1.489, 18.695], [7.524, 0.366, 22.51], [5.827, 10.401, 18.41], [4.015, 3.177, 22.572], [0.514, 0.364, 22.516], [4.013, 1.742, 21.047], [9.279, 1.694, 16.98], [0.519, 6.99, 21.052], [9.265, 5.489, 18.566], [7.511, 3.175, 22.569], [5.511, 3.797, 17.27], [0.426, 9.587, 18.273], [0.585, 1.554, 18.917], [0.38, 4.176, 18.564], [9.262, 4.325, 22.147], [7.954, 4.077, 18.278], [3.89, 7.875, 17.137], [2.258, 0.329, 20.562], [9.316, 0.265, 18.476], [3.675, 6.666, 18.746], [7.362, 2.644, 17.106], [2.261, 4.324, 22.147], [2.247, 0.016, 18.48], [5.763, 2.857, 20.752], [9.536, 8.365, 13.816], [4.012, 5.616, 22.513], [0.509, 1.739, 21.045], [4.026, 8.425, 22.573], [7.519, 7.703, 16.913], [0.538, 6.704, 19.022], [5.764, 4.326, 22.141], [7.519, 8.425, 22.571], [5.77, 8.109, 20.75], [1.981, 0.103, 15.116], [6.886, 6.072, 15.885], [9.262, 5.585, 20.566], [2.065, 5.423, 18.402], [5.882, 1.165, 16.806], [9.272, 9.578, 22.142], [9.273, 8.107, 20.758], [2.576, 3.733, 17.295], [0.449, 9.589, 14.483], [7.754, 9.497, 18.212], [0.524, 8.422, 22.579], [7.558, 4.21, 12.602], [4.054, 2.375, 16.743], [0.605, 2.794, 17.09], [7.515, 1.741, 21.041], [5.772, 9.574, 22.142], [7.634, 6.766, 18.842], [3.796, 1.092, 14.956], [5.767, 0.332, 20.559], [7.51, 5.618, 22.519], [7.519, 6.992, 21.046], [4.016, 0.366, 22.515], [2.26, 2.853, 20.761], [9.268, 0.332, 20.555], [2.256, 5.581, 20.563], [10.398, 4.362, 15.977], [2.052, 1.255, 16.837], [5.706, 8.689, 16.998], [8.359, 8.781, 15.499], [0.513, 5.614, 22.524], [2.271, 9.575, 22.147], [7.432, 1.444, 18.902], [9.262, 2.86, 20.753], [6.232, 4.946, 18.805], [10.222, 6.567, 14.456], [7.888, 5.767, 14.222], [4.567, 3.539, 14.898], [5.35, 5.041, 15.788], [10.095, 1.514, 10.29], [1.489, 6.403, 16.645], [4.569, 2.153, 13.625], [9.467, 6.677, 16.9], [7.78, 0.791, 11.91], [0.477, 7.906, 17.583], [7.357, 10.193, 14.756], [0.836, 1.941, 14.732], [3.974, 9.432, 18.696]]}, "structure_after_r2SCAN": {"cell_angstrom": [10.5, 10.5, 28.0], "elements": "Si O Si O O O O O O Si O O Si O O O Si O O O Si O O O Si O O O O O Si O Si Si Si Si Si Si O O O O O Si Si O O O Si O O Si O Si Si O O Si O Si O O O O Si O O O O O Si O O O O Hf O O O O Hf O O Hf O Hf Hf O O O O O Hf O Hf O Hf O Hf Hf Hf O Hf O Hf O Hf O Hf O O Hf O O Hf O Hf O O O O O O Hf Hf Hf Hf O O O O Hf O O O O O O O O O Hf O O Li O Li O Ga Li O Ga O Li Li Li O O", "tags": "11010110011110111000000011111010111100011100100100101001100110111001000112222112122212121111211211121212221122211211221112111221122222221111221211111111111111", "positions_angstrom": [[-0.042, 5.628, 15.541], [7.795, 9.635, 12.963], [9.562, 9.841, 6.708], [10.321, 7.998, 11.89], [8.583, 8.67, 6.1], [0.243, 3.496, 12.428], [3.37, 1.608, 11.928], [3.155, 3.699, 8.264], [9.185, 4.072, 6.004], [3.673, 5.59, 11.656], [2.008, -0.003, 10.162], [0.72, 0.982, 12.098], [7.717, 7.311, 9.771], [2.905, 9.26, 7.996], [3.824, 8.718, 10.436], [5.191, 5.167, 11.993], [2.496, 9.054, 9.549], [1.441, 1.63, 7.699], [7.373, 2.01, 6.183], [2.531, 6.176, 7.714], [7.741, 3.559, 6.635], [5.068, 5.57, 7.993], [2.299, 7.861, 5.773], [6.284, 1.317, 8.455], [2.244, 0.514, 11.679], [1.236, 3.102, 10.034], [9.32, 7.158, 9.657], [4.044, 6.08, 15.574], [8.9, 1.879, 13.127], [8.574, 0.166, 7.725], [6.879, 8.428, 12.379], [7.752, 3.458, 8.29], [3.819, 8.515, 12.046], [7.126, 2.417, 9.396], [6.544, 4.668, 11.222], [7.495, 2.725, 13.374], [7.122, 0.737, 7.198], [2.515, 6.272, 6.096], [0.587, 4.054, 7.719], [2.71, 9.652, 12.623], [6.154, 3.391, 10.296], [3.535, 5.735, 10.056], [2.121, 0.061, 5.795], [1.067, 1.28, 6.13], [0.154, 7.182, 10.576], [4.037, 5.784, 5.619], [10.129, 0.573, 5.796], [1.37, 7.926, 9.768], [3.575, 5.255, 8.548], [0.416, 9.106, 7.22], [6.291, 1.749, 12.87], [7.108, 8.424, 6.799], [0.582, 5.608, 10.792], [5.492, 5.781, 6.433], [1.964, 9.177, 6.67], [7.076, 8.412, 10.77], [5.283, 8.748, 12.674], [1.657, 3.068, 8.436], [7.347, 8.009, 8.359], [1.158, 4.204, 11.311], [7.149, 5.848, 10.281], [6.373, 9.893, 6.64], [3.313, 7.01, 12.36], [2.596, 4.452, 12.033], [0.024, 2.064, 13.167], [0.985, 2.749, 5.421], [1.237, 5.369, 5.548], [8.224, 1.711, 10.301], [6.233, 7.219, 6.167], [6.572, 4.59, 6.107], [0.334, 4.105, 6.118], [7.548, 7.129, 13.017], [2.427, 8.913, 16.125], [2.108, 7.732, 20.416], [0.345, 2.799, 22.231], [3.857, 6.619, 20.702], [5.603, 5.212, 20.217], [7.385, 3.049, 14.932], [3.881, 1.133, 18.371], [7.362, -0.008, 22.168], [5.653, 10.056, 18.091], [3.853, 2.803, 22.229], [0.352, -0.01, 22.174], [3.851, 1.368, 20.704], [9.106, 1.346, 16.639], [0.357, 6.616, 20.709], [9.12, 5.127, 18.236], [7.349, 2.802, 22.227], [5.359, 3.477, 16.987], [0.277, 9.225, 17.912], [0.415, 1.186, 18.567], [0.21, 3.828, 18.176], [9.1, 3.952, 21.804], [7.784, 3.732, 18.016], [3.752, 7.53, 16.794], [2.096, -0.044, 20.219], [9.161, -0.1, 18.129], [3.532, 6.297, 18.39], [7.21, 2.312, 16.846], [2.099, 3.951, 21.804], [2.083, -0.347, 18.154], [5.601, 2.483, 20.409], [9.403, 8.205, 13.686], [3.85, 5.243, 22.17], [0.347, 1.365, 20.702], [3.864, 8.051, 22.231], [7.374, 7.392, 16.676], [0.379, 6.348, 18.682], [5.602, 3.953, 21.798], [7.357, 8.052, 22.229], [5.608, 7.736, 20.407], [1.918, -0.195, 14.805], [6.75, 5.797, 15.606], [9.1, 5.212, 20.223], [1.909, 5.07, 18.069], [5.767, 0.818, 16.468], [9.11, 9.204, 21.8], [9.111, 7.733, 20.416], [2.424, 3.385, 16.97], [0.248, 9.499, 14.282], [7.566, 9.14, 18.0], [0.362, 8.048, 22.236], [7.494, 4.137, 12.482], [3.925, 2.064, 16.444], [0.463, 2.435, 16.718], [7.353, 1.368, 20.698], [5.61, 9.201, 21.799], [7.469, 6.403, 18.519], [3.702, 0.861, 14.654], [5.605, -0.041, 20.217], [7.348, 5.244, 22.176], [7.357, 6.619, 20.703], [3.854, -0.008, 22.172], [2.098, 2.48, 20.419], [9.106, -0.042, 20.212], [2.094, 5.207, 20.221], [10.246, 4.03, 15.582], [1.947, 0.904, 16.54], [5.56, 8.372, 16.668], [8.315, 8.58, 15.41], [0.351, 5.24, 22.181], [2.109, 9.201, 21.804], [7.28, 1.091, 18.577], [9.099, 2.486, 20.411], [6.085, 4.646, 18.463], [10.083, 6.35, 14.164], [7.788, 5.584, 13.986], [4.444, 3.297, 14.613], [5.247, 4.741, 15.501], [10.049, 1.545, 10.29], [1.346, 6.05, 16.312], [4.497, 1.948, 13.36], [9.317, 6.316, 16.576], [7.708, 0.641, 11.788], [0.301, 7.536, 17.246], [7.266, 10.026, 14.786], [0.764, 1.754, 14.557], [3.801, 9.074, 18.366]]}, "run_times": ["melt and quench of 2 cells with the learned potential PET-MAD, 64 runs (158 atoms): 2,067 to 6,569 s each on 4 vCPUs (AMD EPYC, Intel Xeon).", "r²SCAN relaxation, 126 runs (158 atoms): 96 to 869 s each on 16 vCPUs (AMD EPYC, Intel Xeon).", "HSE06 single point, 4 runs (158 atoms): 362 to 880 s each on 16 vCPUs (AMD EPYC, Intel Xeon)."]}